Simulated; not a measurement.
{"formula": "Ti12In3Al", "space_group": "P4/mmm", "property": "electric field gradients and quadrupole couplings", "method": {"name": "r²SCAN", "program": "dft", "known_error": "In our tests on 74 crystals, none a known magnet or with a U, 83 quadrupole couplings lay typically 10% from the measured ones, but small ones can be far off, and in four salts with nearly degenerate d orbitals Fe's Mössbauer splittings were mostly 1.6 to 3 times too large."}, "notes": ["The gradients are for atoms at rest. Vzz is the tensor's principal value of largest size. A coupling is the size of eQVzz/h, for the isotope's tabulated quadrupole moment Q (Stone, IAEA, INDC(NDS)-0833, 2021). A site's number counts its element's sites in the structure's order.", "Spin–orbit coupling is left out, which can move the gradients at and beside In. In our tests it moved some heavy elements' by next to nothing, and Bi's in Bi₂Se₃ by over half.", "The gradients are those of the magnetic state, whose order, uneven filling of the orbitals or slight distortion can give a site a gradient or an asymmetry that the structure's symmetry forbids. Where it makes a site's atoms differ, the largest is given. An NQR line leaves out the hyperfine field of that order, which would split it.", "The remaining notes are on the crystal's structure and ground state.", "r²SCAN can give a metal moments that are too large, or that the real one lacks, and can choose the wrong order."], "values": {"sites": {"Ti1": {"Vzz_1e21_V_per_m2": -1.54, "asymmetry": 0.0, "isotope": "49Ti", "quadrupole_coupling_size_MHz": 9.19, "highest_NQR_line_MHz": 1.97}, "Ti2": {"Vzz_1e21_V_per_m2": -0.56, "asymmetry": 0.0, "isotope": "49Ti", "quadrupole_coupling_size_MHz": 3.35, "highest_NQR_line_MHz": 0.717}, "Ti3": {"Vzz_1e21_V_per_m2": -1.29, "asymmetry": 0.0, "isotope": "49Ti", "quadrupole_coupling_size_MHz": 7.71, "highest_NQR_line_MHz": 1.65}, "Ti4": {"Vzz_1e21_V_per_m2": -1.34, "asymmetry": 0.13, "isotope": "49Ti", "quadrupole_coupling_size_MHz": 7.99, "highest_NQR_line_MHz": 1.71}, "Ti5": {"Vzz_1e21_V_per_m2": -1.45, "asymmetry": 0.35, "isotope": "49Ti", "quadrupole_coupling_size_MHz": 8.69, "highest_NQR_line_MHz": 1.84}, "In1": {"Vzz_1e21_V_per_m2": -0.14, "asymmetry": 0.0, "isotope": "115In", "quadrupole_coupling_size_MHz": 2.61, "highest_NQR_line_MHz": 0.435}, "In2": {"Vzz_1e21_V_per_m2": 0.63, "asymmetry": 0.0, "isotope": "115In", "quadrupole_coupling_size_MHz": 11.8, "highest_NQR_line_MHz": 1.97}, "Al": {"Vzz_1e21_V_per_m2": -0.2, "asymmetry": 0.0, "Vzz_axis": "along c", "isotope": "27Al", "quadrupole_coupling_size_MHz": 0.71, "highest_NQR_line_MHz": 0.213}}}, "structure": {"cell": {"a": 4.202, "c": 16.554}, "sites": [["Ti", "1a", 0, 0, 0], ["Ti", "1b", 0, 0, 0.5], ["Ti", "2g", 0, 0, 0.2566], ["Ti", "4i", 0, 0.5, 0.1279], ["Ti", "4i", 0, 0.5, 0.3828], ["In", "1c", 0.5, 0.5, 0], ["In", "2h", 0.5, 0.5, 0.2548], ["Al", "1d", 0.5, 0.5, 0.5]], "relaxed_in": "r²SCAN", "starting_structure": "a calculated one from the Alexandria database"}, "ground_state": {"method": "r²SCAN", "program": "dft", "energy_above_hull_meV_per_atom": 19, "magnetic_order": "ferromagnetic"}, "notes_on_the_results": {"notes": ["At Ti1, Ti2, Ti3, Ti4, Ti5, In1 and In2, a coarser mesh of k-points may change the gradient by up to a quarter, or by 0.04 × 10²¹ V/m² where it is small."]}, "run_times": {"this_property": ["r²SCAN single point with electric field gradients, 6 runs (16 atoms, spin-polarised): from 45 s (288 k-points) to 20 min (676 k-points) on 16 vCPUs (AMD EPYC), summing to 54 min.", "r²SCAN single point (16 atoms, 726 k-points, spin-polarised): 18 min on 16 vCPUs (AMD EPYC).", "Together these used 19 vCPU-hours."]}}